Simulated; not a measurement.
{"material": "amorphous SiO₂/largely crystalline HfO₂ with an oxide layer of 75% Lu and 25% Ba", "family": "dipole layers between amorphous silica and largely crystalline hafnia", "design": {"dopant": "Lu", "codopant": "Ba", "share": 25}, "added_cations_1e14_per_cm2": {"Ba": 1.81, "Lu": 5.44}, "method": "Learned potentials made this structure. NEP89 quenched the two films, and PET-MAD relaxed them, and then, with every mass set to 25 u, melted the middle of the stack at 5000 K, held it at 3200 K for 4.5 ps, cooled it to 1400 K in 9 ps and then to 100 K, and relaxed it. r²SCAN at 500 eV (PAW, Γ point, dipole correction) then relaxed it for up to 12 steps, towards 0.12 eV/Å. Atoms tagged 0 stayed where the potentials put them, and those tagged 2 moved as one body. The undoped stacks' and crystalline oxides' values were calculated beforehand in the DFT code, with the same PAW files. A threshold shift is the vacuum step of a blank, which is the same stack with a layer of HfO₂, less this stack's.", "check_against_measurements": "This method missed its check: for six elements, differences between mean shifts were 0.32 V off, where 0.25 was allowed and predicting no change gives 0.44. That supports a large change's direction, and not its size. The other quantities are unchecked. No measured shift was compared for Ba. No measured shift was compared for Lu.", "limits": "There is no silicon channel, gate metal or fixed charge, and the layer was put at the interface by hand. The potentials have no explicit long-range electrostatics. PET-MAD's energies favour large dipoles more than r²SCAN's do, so it probably exaggerates differences between layers. The slab's free faces can set its gap. The melt's height is fixed by an assumed volume for each oxide, which the added thickness mostly repeats.", "note": "This is one small glass. Its step scatters from glass to glass by 0.6 to 1.2 V, depending on the layer, so only the mean of many is a prediction. A state's shares are as the DFT code divides it among the atoms, and another division would give other shares.", "zero_of_the_shifts": "The blank only adds HfO₂ to HfO₂, which should shift nothing, yet its vacuum step lies 0.26 ± 0.05 V from that of the stack with no layer, for an unknown cause. So the zero of these shifts is unsure by about that much, and those from the blank were mostly more negative than the measured ones.", "threshold_shift_of_all_cells_V": {"mean": -0.548, "standard_error": 0.073, "cells": 128, "mean_from_the_stack_with_no_layer": -0.284}, "r2SCAN": {"vacuum_step_hafnia_less_silica_eV": -0.989, "slab_gap_eV": 3.849, "highest_filled_state_shares": {"O": 0.94, "Si": 0.02, "Hf": 0.01, "Ba": 0.01, "Lu": 0.02}, "lowest_empty_state_shares": {"O": 0.6, "Si": 0.06, "Hf": 0.14, "Ba": 0.02, "Lu": 0.17}, "threshold_shift_V": -0.301, "largest_force_left_eV_per_angstrom": 0.813, "dopants": {"Ba": {"effective_coordination_number": 5.25, "oxygen_bond_angstrom": 2.673, "share_of_its_oxygens_on_Si": 0.67, "share_of_its_oxygens_on_Hf": 0.42}, "Lu": {"effective_coordination_number": 5.1, "oxygen_bond_angstrom": 2.213, "share_of_its_oxygens_on_Si": 0.43, "share_of_its_oxygens_on_Hf": 0.57}}, "Si_O_Si_bridges": 42, "oxygens_on_one_Si": 12, "O_O_bonds": 0}, "structure_from_the_learned_potentials": {"cell_angstrom": [10.5, 10.5, 29.0], "elements": "O O O Si O Si Si Si Si O O O Si O O Si O O Si O Si O O Si O Si O Si O Si O O O O O Si O O Si O Si O O O O O O Si O O O O O O O Si O Si Si Si Si O Si O O O O O Si O O O O Hf O Hf Hf O O O O O O O O O Hf Hf O O O Hf O Hf O O O O Hf O Hf O O O Hf O Hf Hf O O O O Hf Hf Hf O Hf Hf O Hf O O O Hf Hf Hf O O O Hf O Hf O O O O O O O O Hf O O O O Ba Lu Lu O O O Ba O Lu O O Lu O O Lu O O Lu", "tags": "1010011110010111110000110000100011111101010100100001000111101011010101002212212212222111212111222221221121112122122111121111221212211121211112221111111111111111111", "positions_angstrom": [[2.212, 5.596, 10.415], [8.64, 5.703, 7.426], [2.14, 9.757, 9.021], [5.654, 4.928, 6.616], [6.681, 10.021, 8.725], [5.326, 0.371, 8.574], [0.8, 0.319, 13.337], [1.082, 6.575, 11.299], [1.512, 4.805, 9.1], [6.353, 4.644, 8.062], [8.553, 8.902, 7.308], [0.648, 2.77, 12.045], [1.719, 0.686, 8.407], [5.356, 3.035, 12.306], [7.645, 6.033, 11.644], [10.07, 9.103, 10.962], [4.733, 0.809, 9.981], [0.239, 10.187, 11.944], [2.967, 1.622, 5.838], [2.766, 3.223, 5.527], [8.082, 9.222, 8.805], [2.188, 3.916, 7.896], [7.757, 7.779, 9.559], [1.389, 2.672, 10.653], [8.873, 7.211, 5.279], [7.969, 4.474, 8.273], [9.904, 9.843, 5.267], [2.728, 4.519, 6.48], [10.225, 5.676, 11.364], [0.227, 0.651, 5.808], [0.451, 7.987, 6.648], [4.494, 1.259, 5.344], [8.861, 3.778, 12.512], [9.32, 9.823, 9.702], [8.374, 4.392, 9.836], [3.374, 8.763, 8.736], [1.246, 1.353, 9.78], [6.242, 8.278, 11.666], [8.563, 2.838, 5.885], [2.959, 2.928, 10.902], [8.208, 5.837, 5.855], [10.07, 1.414, 13.794], [2.876, 1.287, 7.432], [6.915, 1.378, 13.676], [8.455, 3.114, 7.498], [5.592, 3.574, 5.751], [0.611, 7.943, 10.529], [9.53, 8.482, 6.094], [0.432, 0.506, 7.423], [6.58, 5.996, 5.808], [1.726, 0.815, 5.146], [9.545, 5.046, 19.402], [4.114, 5.325, 6.742], [0.811, 6.047, 8.434], [7.326, 1.817, 5.469], [7.585, 7.582, 11.16], [4.01, 8.162, 10.116], [5.876, 2.572, 13.843], [4.588, 8.165, 11.668], [1.43, 6.865, 7.182], [10.116, 3.006, 13.236], [1.761, 5.754, 6.031], [8.802, 4.918, 11.324], [0.549, 3.736, 9.758], [8.563, 4.352, 5.199], [4.297, 6.687, 12.321], [5.712, 1.647, 7.583], [4.434, 9.652, 7.894], [5.797, 2.002, 6.012], [8.844, 8.404, 11.841], [2.737, 7.598, 7.813], [9.898, 2.016, 5.504], [8.073, 3.075, 22.041], [9.547, 10.074, 23.426], [4.592, 6.717, 15.232], [9.549, 3.074, 23.426], [1.71, 8.324, 22.322], [1.46, 8.411, 20.259], [0.343, 4.822, 23.793], [2.823, 6.574, 22.038], [1.132, 1.322, 20.088], [5.544, 6.576, 21.844], [8.402, 1.326, 23.854], [3.151, 4.824, 23.852], [8.071, 6.577, 22.042], [6.3, 10.145, 17.936], [2.241, 1.329, 18.376], [2.991, 6.246, 14.184], [0.342, 8.325, 23.796], [1.461, 6.745, 15.315], [5.543, 10.074, 21.845], [0.934, 8.439, 16.021], [1.553, 4.798, 20.214], [0.265, 6.527, 19.737], [0.296, 3.074, 21.838], [5.591, 1.324, 23.801], [2.825, 3.074, 22.037], [8.402, 8.326, 23.854], [4.297, 3.073, 23.428], [6.318, 1.333, 20.065], [6.96, 1.326, 22.33], [3.15, 1.325, 23.851], [0.253, 3.652, 14.573], [1.723, 6.936, 12.679], [6.962, 4.825, 22.328], [0.643, 9.699, 14.494], [2.693, 8.537, 18.609], [7.901, 8.474, 17.621], [0.294, 10.073, 21.839], [3.05, 4.428, 13.397], [0.294, 6.575, 21.839], [8.403, 4.827, 23.853], [5.452, 3.252, 19.564], [6.958, 8.326, 22.331], [1.712, 4.823, 22.322], [7.119, 8.772, 15.894], [10.399, 3.32, 19.79], [10.32, 9.84, 19.727], [6.667, 4.774, 20.257], [4.294, 10.074, 23.429], [8.711, 10.186, 18.645], [4.433, 7.996, 19.369], [8.618, 1.402, 16.381], [5.919, 6.544, 19.583], [1.711, 1.325, 22.322], [9.547, 6.575, 23.425], [0.923, 3.155, 18.034], [5.591, 4.824, 23.798], [8.947, 2.199, 19.22], [4.294, 6.573, 23.428], [5.546, 3.074, 21.844], [5.467, 9.914, 19.702], [3.558, 2.749, 18.944], [2.829, 8.81, 16.659], [3.149, 8.324, 23.85], [9.639, 8.176, 16.707], [0.342, 1.325, 23.793], [9.494, 8.016, 19.518], [4.657, 5.168, 18.66], [6.792, 8.381, 20.178], [7.598, 1.349, 18.043], [2.822, 10.075, 22.038], [8.071, 10.075, 22.042], [5.59, 8.324, 23.803], [1.677, 6.737, 18.246], [8.285, 9.944, 14.126], [4.104, 1.118, 11.96], [2.779, 2.801, 14.802], [4.147, 9.462, 12.512], [3.604, 10.438, 19.004], [6.073, 3.841, 14.816], [4.828, 9.562, 15.29], [2.207, 1.051, 13.224], [5.432, 5.119, 16.342], [1.064, 9.955, 18.155], [6.344, 2.976, 17.862], [10.407, 2.362, 16.242], [4.486, 1.727, 14.288], [1.877, 1.51, 16.343], [4.107, 4.6, 11.645], [6.847, 6.708, 17.856], [3.367, 4.361, 16.192], [2.615, 4.702, 18.185]]}, "structure_after_r2SCAN": {"cell_angstrom": [10.5, 10.5, 29.0], "elements": "O O O Si O Si Si Si Si O O O Si O O Si O O Si O Si O O Si O Si O Si O Si O O O O O Si O O Si O Si O O O O O O Si O O O O O O O Si O Si Si Si Si O Si O O O O O Si O O O O Hf O Hf Hf O O O O O O O O O Hf Hf O O O Hf O Hf O O O O Hf O Hf O O O Hf O Hf Hf O O O O Hf Hf Hf O Hf Hf O Hf O O O Hf Hf Hf O O O Hf O Hf O O O O O O O O Hf O O O O Ba Lu Lu O O O Ba O Lu O O Lu O O Lu O O Lu", "tags": "1010011110010111110000110000100011111101010100100001000111101011010101002212212212222111212111222221221121112122122111121111221212211121211112221111111111111111111", "positions_angstrom": [[2.047, 5.6, 10.509], [8.64, 5.703, 7.426], [2.142, 9.76, 9.008], [5.654, 4.928, 6.616], [6.681, 10.021, 8.725], [5.336, 0.38, 8.56], [0.146, 0.135, 13.568], [0.892, 6.54, 11.388], [1.467, 4.788, 9.117], [6.353, 4.644, 8.062], [8.553, 8.902, 7.308], [0.347, 2.479, 12.012], [1.719, 0.686, 8.407], [5.094, 3.179, 12.369], [7.47, 6.055, 11.601], [9.968, 9.095, 11.023], [4.754, 0.877, 9.958], [0.072, 10.222, 11.978], [2.967, 1.622, 5.838], [2.766, 3.223, 5.527], [8.082, 9.222, 8.805], [2.188, 3.916, 7.896], [7.706, 7.781, 9.544], [1.202, 2.609, 10.69], [8.873, 7.211, 5.279], [7.969, 4.474, 8.273], [9.904, 9.843, 5.267], [2.728, 4.519, 6.48], [10.046, 5.638, 11.396], [0.227, 0.651, 5.808], [0.451, 7.987, 6.648], [4.494, 1.259, 5.344], [8.553, 3.692, 12.352], [9.291, 9.812, 9.72], [8.313, 4.384, 9.817], [3.383, 8.788, 8.692], [1.191, 1.332, 9.756], [6.194, 8.404, 11.667], [8.563, 2.838, 5.885], [2.736, 2.9, 11.057], [8.208, 5.837, 5.855], [9.436, 1.344, 13.777], [2.876, 1.287, 7.432], [6.635, 1.824, 13.968], [8.455, 3.114, 7.498], [5.592, 3.574, 5.751], [0.542, 7.94, 10.634], [9.53, 8.482, 6.094], [0.432, 0.506, 7.423], [6.58, 5.996, 5.808], [1.726, 0.815, 5.146], [7.976, 5.568, 19.288], [4.114, 5.325, 6.742], [0.811, 6.047, 8.434], [7.326, 1.817, 5.469], [7.481, 7.609, 11.137], [4.048, 8.255, 10.058], [5.385, 2.811, 13.998], [4.522, 8.271, 11.635], [1.43, 6.865, 7.182], [9.726, 2.855, 13.092], [1.761, 5.754, 6.031], [8.606, 4.926, 11.301], [0.48, 3.73, 9.771], [8.563, 4.352, 5.199], [4.205, 6.814, 12.206], [5.712, 1.647, 7.583], [4.43, 9.692, 7.851], [5.797, 2.002, 6.012], [8.735, 8.383, 11.86], [2.737, 7.598, 7.813], [9.898, 2.016, 5.504], [6.426, 3.786, 21.95], [7.9, 10.785, 23.335], [3.479, 6.91, 15.328], [7.902, 3.785, 23.335], [0.063, 9.035, 22.232], [-0.178, 9.09, 20.168], [-1.304, 5.533, 23.702], [1.176, 7.285, 21.947], [-0.253, 2.112, 20.125], [3.897, 7.287, 21.753], [6.755, 2.036, 23.763], [1.504, 5.535, 23.761], [6.424, 7.288, 21.951], [4.68, 11.099, 17.802], [0.896, 2.043, 18.449], [1.996, 5.935, 14.614], [-1.305, 9.036, 23.705], [0.384, 6.303, 15.775], [3.896, 10.785, 21.754], [-0.31, 8.129, 16.063], [-0.044, 5.457, 20.078], [-1.373, 7.138, 19.654], [-1.351, 3.784, 21.747], [3.944, 2.035, 23.71], [1.178, 3.785, 21.946], [6.755, 9.037, 23.764], [2.65, 3.784, 23.337], [4.839, 2.035, 20.038], [5.313, 2.036, 22.239], [1.503, 2.036, 23.76], [-0.171, 3.634, 14.365], [1.361, 6.823, 12.881], [5.315, 5.536, 22.237], [-0.462, 9.375, 14.432], [1.086, 9.296, 18.595], [6.708, 8.81, 17.475], [-1.353, 10.784, 21.748], [2.521, 4.362, 13.481], [-1.353, 7.286, 21.748], [6.756, 5.538, 23.762], [3.959, 3.937, 19.572], [5.311, 9.037, 22.24], [0.065, 5.534, 22.232], [5.942, 9.367, 15.818], [8.929, 3.874, 19.67], [8.68, 10.698, 19.59], [5.094, 5.506, 20.194], [2.647, 10.785, 23.338], [7.217, 10.659, 18.179], [2.89, 8.686, 19.158], [7.458, 2.507, 16.648], [4.331, 7.252, 19.478], [0.064, 2.036, 22.231], [7.9, 7.286, 23.334], [-0.504, 3.712, 17.896], [3.944, 5.534, 23.707], [7.708, 2.205, 19.579], [2.648, 7.284, 23.337], [3.899, 3.784, 21.753], [3.993, 10.615, 19.557], [2.111, 3.523, 18.926], [1.276, 9.154, 16.641], [1.502, 9.035, 23.759], [8.317, 8.164, 16.543], [-1.305, 2.036, 23.702], [7.949, 8.706, 19.375], [3.153, 5.844, 18.536], [5.23, 9.067, 20.075], [6.245, 1.985, 18.056], [1.175, 10.786, 21.948], [6.424, 10.786, 21.951], [3.943, 9.035, 23.712], [0.017, 7.416, 18.136], [7.288, 9.976, 13.89], [4.043, 1.278, 11.87], [2.151, 2.707, 14.832], [4.09, 9.622, 12.428], [2.087, 11.076, 19.081], [5.25, 4.135, 14.928], [3.514, 9.653, 15.254], [1.598, 0.733, 13.906], [4.504, 5.365, 16.52], [-0.441, 10.814, 18.185], [5.048, 3.723, 17.931], [9.404, 2.682, 16.067], [4.018, 1.827, 14.218], [0.911, 1.943, 16.459], [3.774, 4.771, 11.921], [5.441, 7.226, 17.817], [2.405, 4.544, 16.155], [1.154, 5.362, 17.877]]}, "run_times": ["melt and quench of 2 cells with the learned potential PET-MAD, 64 runs (163 atoms): 1,997 to 6,034 s each on 4 vCPUs (AMD EPYC, Intel Xeon).", "r²SCAN relaxation, 128 runs (163 atoms): 150 to 2,032 s each on 16 vCPUs (AMD EPYC, Intel Xeon).", "HSE06 single point, 4 runs (163 atoms): 460 to 1,134 s each on 16 vCPUs (AMD EPYC, Intel Xeon)."]}